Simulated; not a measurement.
{"property": "hyperfine couplings of a paramagnetic defect, as ESR and ENDOR would see them", "host": "quartz-type GeO₂", "formula": "GeO2", "defect": "a vacancy of Ge next to a vacancy of O", "symbol": "v_Ge–v_O", "charge": 1, "spin_S": "1/2", "method": "Every coupling is calculated by DFT, and not measured, in the plane-wave PAW program VASP 6.6.1 (a patched build), with the tensors as in Szász, Hornos, Marsman and Gali (Phys. Rev. B 88, 075202). Each is under its method's name: the screened hybrid HSE06; DD-PBE0, an unscreened hybrid with a share of 1/ε∞ = 0.339 of exact exchange (with ε∞ from r²SCAN in our DFT code); the meta-GGA r²SCAN; or the GGA PBEsol. With less exact exchange a trapped carrier tends to spread further. The cell has 126 sites, on r²SCAN's lattice from our DFT code, with the Γ point alone, a cutoff of 400 eV and the PAW files Ge_d_GW and O. The starting structure and the spin came from an earlier search over sites, shapes and spins, in r²SCAN and HSE06 in our DFT code. HSE06 relaxed it at that spin, aiming at forces under 0.05 eV/Å. Each method was then made self-consistent at that one structure and spin, from HSE06's orbitals. The contact term includes VASP's perturbative term for the core's polarisation at O, which VASP finds with a GGA's potential in every method. It leaves out the frozen core's polarisation at Ge. The calculation is scalar-relativistic, with no spin–orbit coupling, and so has no g shift and no orbital term. It has no vibrations either. Nuclear spins, moments and abundances are from EasySpin's table, after Stone (IAEA INDC(NDS)-0658 and 0650).", "lab_check": "For nuclei other than transition-metal guests' own, the method passed its check against 73 measured couplings of 45 centres: HSE06's median error in a coupling's size was 7%, with 65 within 30%. DD-PBE0's was 7%, r²SCAN's 10% and PBEsol's 19%. HSE06's median error in 16 measured quadrupole couplings' sizes was 8%, and 58 of 71 centres had the point group of their source's model. Signs weren't checked, and many of the measured values were read from abstracts or from others' tables. Another 8 measured centres have no finished calculation.", "known_error": "In tests in HSE06 on a few centres, the largest coupling of the atom with the most spin changed by up to 7% in a cell twice as large (5 centres, in SiC, AlN, Si₃N₄ and HfO₂), by up to 3% with a higher cutoff and finer grids (9 centres), and by under 1% when relaxed further (10). In the first two of those tests, weaker couplings changed by up to 11% and 6%. All of those were at the Γ point. For five more centres in smaller cells of InGaZnO₄, In₂O₃ and ZnO, three of them at a mean-value point, the higher cutoff and finer grids changed none by over 4%. In narrower gaps the spin reaches further, and the errors are larger: for Se⁺ in Si, in PBEsol, 512 sites on a mesh changed the nearest Si's coupling by about 20%, and a weaker one by over a factor of two. Each PAW file was tested on a few small radicals or free ions, against all-electron X2C in PySCF in the same functional, with the coupling's operator by our own code. Each isotope below has VASP's error in a for the worst test with s-like spin, and for the worst with pure p or d spin, whose a comes from polarisation alone, where there was such a test. Those errors are percentages of the all-electron HSE06 value, and a positive one lies on the side away from zero. With p or d spin, much of r²SCAN's and PBEsol's difference from HSE06 in a is this error in the core's treatment, so b and the atoms' spins compare the functionals more fairly. The field gradients weren't tested in that way. Quadrupole couplings of B, Zn, Ga, Ge and In may be somewhat off. Searching 61 defects again, with three times the random moves, found a lower state at 7 of their 183 stable charges (4%).", "definitions": "Couplings are for H = S·A·I, with the state's whole spin S, and include the sign of the isotope's magnetic moment. The isotropic part a is the contact term. The axial part b is half of the dipolar principal value of largest size, so an axial tensor has a + 2b along its axis and a − b across it. At g = 2, 28.0 MHz splits a line by 1 mT. Vzz is the electric field gradient's principal value of largest size, and η is |Vxx − Vyy|/|Vzz|. In the methods other than HSE06, b and Vzz are from the principal values whose axes lie nearest to HSE06's. An atom's spin is the net spin, in electrons, of all the space that is nearer to it than to any other atom, so a vacancy's is shared among its neighbours. The parts by angular momentum are those within its PAW sphere, which misses much of a diffuse orbital and can take in some of a neighbour's. Places are in Å from the defect's middle. They and the axes are in the Cartesian frame of the primitive cell below. A small v is a vacancy.", "structure_in_HSE06": {"in_words": "One Ge lies between the sites, with 4 O at 1.70 to 1.92 Å. One O lies between the sites, with 1 O at 1.45 Å and 1 Ge at 1.81 Å. A 4-fold site of Ge is empty, 1.26 Å from the Ge and 4.16 Å from the O. A 2-fold site of O is empty, 2.99 Å from the Ge and 2.54 Å from the O. A 4-fold site of Ge is empty, 4.39 Å from the Ge and 1.19 Å from the O. A 2-fold site of O is empty, 5.63 Å from the Ge and 1.42 Å from the O. Those two atoms are 5.41 Å apart. A host's atom between the sites, with an empty site beside it, has sometimes just swung aside, with its bonds whole.", "atoms_as_element_x_y_z_spin": ["Ge 2.23 -0.94 -2.17 0.00", "O -1.39 0.15 1.70 0.02", "O -1.72 -1.20 2.10 0.00", "Ge -2.50 1.31 2.54 0.00", "O 3.17 -0.99 -0.75 0.00", "O 1.05 -2.18 -2.12 0.00", "O 1.46 0.50 -2.71 0.00", "O -1.83 -0.79 -0.92 0.96", "O 3.59 -1.22 -3.50 0.00", "O -3.27 2.51 1.56 0.00"]}, "spin_on_all_atoms_by_element": {"HSE06": {"Ge": -0.01, "O": 1.01}, "DD-PBE0": {"Ge": -0.01, "O": 1.01}, "r²SCAN": {"Ge": -0.01, "O": 1.01}, "PBEsol": {"Ge": 0.0, "O": 1.0}}, "isotopes": {"¹⁷O": {"I": "5/2", "γ/2π_MHz/T": -5.774, "Q_barn": -0.0256, "natural_abundance_percent": 0.038, "tests_on_radicals": {"with s-like spin": {"all_electron_a_in_HSE06_MHz": -275, "VASP's_error_percent": {"HSE06": 3, "r²SCAN": 15, "PBEsol": 6}}, "with pure p spin": {"all_electron_a_in_HSE06_MHz": -58.8, "VASP's_error_percent": {"HSE06": 5, "r²SCAN": 69, "PBEsol": 19}}, "VASP's_error_in_b_in_HSE06_percent": 2}}, "⁷³Ge": {"I": "9/2", "γ/2π_MHz/T": -1.49, "Q_barn": -0.19, "natural_abundance_percent": 7.73, "tests_on_radicals": {"with s-like spin": {"all_electron_a_in_HSE06_MHz": -209, "VASP's_error_percent": {"HSE06": -3, "r²SCAN": -4, "PBEsol": 0}}, "with pure p spin": {"all_electron_a_in_HSE06_MHz": -60.2, "VASP's_error_percent": {"HSE06": -12, "r²SCAN": -18, "PBEsol": 1}}, "VASP's_error_in_b_in_HSE06_percent": -1}}}, "about_the_shells": "No symmetry was imposed on the runs. The approximate point group has those of the crystal's operations that keep the nearby atoms within 0.07 Å (0.2 Å in a flexible network, if its bonds match), and the main spins and their couplings within 15%, in HSE06 or on a mesh if one was run. Spins and tensors are averaged over it, since the supercell and its k-point often have less symmetry than the defect. Where they split like nuclei by more than that, the group found is too low. A shell is the nuclei of one element that lie about as far from the defect's middle and whose principal values match within about 5% of the largest, by symmetry or by chance. Its values are their mean, and its place, neighbours and axis are those of one of them. Only the defect's own atoms, those with the most spin and the most strongly coupled are given, and none that lies nearly as close to the defect's image in the next cell. The values are for one frozen structure, whose spin can be gathered on fewer atoms than ESR finds. A real centre that hops or tunnels between like distortions shows their average, and one on another of the host's sites may differ.", "approximate_point_group": "C1", "shells": [{"nucleus": "¹⁷O", "count": 1, "role": "the defect's own", "place_Å": "-1.39 0.15 1.70", "from_the_nearest_atom_with_the_most_spin_Å": 2.82, "neighbours": "1 O at 1.45 Å and 1 Ge at 1.81 Å", "spin_on_each_atom": {"HSE06": 0.015, "DD-PBE0": 0.011, "r²SCAN": 0.027, "PBEsol": 0.098}, "spin_in_its_sphere_in_HSE06": {"s": 0.001, "p": 0.012}, "isotropic_a_MHz": {"HSE06": -7.74, "DD-PBE0": -6.73, "r²SCAN": -10.6, "PBEsol": -15.8}, "core's_part_of_a_in_HSE06_MHz": 2.14, "axial_b_MHz": {"HSE06": -2.9, "DD-PBE0": -2.18, "r²SCAN": -4.91, "PBEsol": -16.6}, "principal_values_in_HSE06_MHz": [-13.5, -4.89, -4.8], "axis_of_b_in_HSE06": "0.31 0.16 0.94", "quadrupole_coupling_eQVzz/h_MHz": {"HSE06": -18.2, "DD-PBE0": -18.5, "r²SCAN": -17.9, "PBEsol": -16.4}, "η_in_HSE06": 0.65}, {"nucleus": "⁷³Ge", "count": 1, "role": "the defect's own", "place_Å": "2.23 -0.94 -2.17", "from_the_nearest_atom_with_the_most_spin_Å": 4.25, "neighbours": "4 O at 1.70 to 1.92 Å", "spin_on_each_atom": {"HSE06": 0.0, "DD-PBE0": 0.0, "r²SCAN": 0.0, "PBEsol": 0.0}, "isotropic_a_MHz": {"HSE06": 0.03, "DD-PBE0": 0.03, "r²SCAN": 0.04, "PBEsol": 0.05}, "axial_b_MHz": {"HSE06": -0.03, "DD-PBE0": -0.03, "r²SCAN": -0.03, "PBEsol": -0.03}, "principal_values_in_HSE06_MHz": [0.07, 0.07, -0.04], "quadrupole_coupling_eQVzz/h_MHz": {"HSE06": -67.8, "DD-PBE0": -70.0, "r²SCAN": -63.5, "PBEsol": -60.6}, "η_in_HSE06": 0.11}, {"nucleus": "¹⁷O", "count": 1, "role": "the one with the most spin in HSE06", "place_Å": "-1.83 -0.79 -0.92", "neighbours": "1 Ge at 1.77 Å", "spin_on_each_atom": {"HSE06": 0.959, "DD-PBE0": 0.969, "r²SCAN": 0.938, "PBEsol": 0.814}, "spin_in_its_sphere_in_HSE06": {"s": 0.012, "p": 0.749}, "isotropic_a_MHz": {"HSE06": -35.9, "DD-PBE0": -42.5, "r²SCAN": -93.4}, "core's_part_of_a_in_HSE06_MHz": 118, "axial_b_MHz": {"HSE06": -139, "DD-PBE0": -139, "r²SCAN": -137, "PBEsol": -116}, "principal_values_in_HSE06_MHz": [-313, 104, 101], "axis_of_b_in_HSE06": "-0.14 0.27 0.95", "quadrupole_coupling_eQVzz/h_MHz": {"HSE06": -14.6, "DD-PBE0": -14.8, "r²SCAN": -14.2, "PBEsol": -11.6}, "η_in_HSE06": 0.89}, {"nucleus": "⁷³Ge", "count": 1, "place_Å": "-3.55 -0.57 -1.31", "from_the_nearest_atom_with_the_most_spin_Å": 1.77, "neighbours": "4 O at 1.74 to 1.77 Å", "spin_on_each_atom": {"HSE06": -0.005, "DD-PBE0": -0.006, "r²SCAN": -0.008, "PBEsol": -0.005}, "spin_in_its_sphere_in_HSE06": {"s": -0.008, "p": -0.013, "d": 0.008}, "isotropic_a_MHz": {"HSE06": 26.9, "DD-PBE0": 27.7, "r²SCAN": 27.5, "PBEsol": 26.5}, "axial_b_MHz": {"HSE06": -0.63, "DD-PBE0": -0.67, "r²SCAN": -0.61, "PBEsol": -0.55}, "principal_values_in_HSE06_MHz": [28.1, 27.0, 25.7], "quadrupole_coupling_eQVzz/h_MHz": {"HSE06": 8.84, "DD-PBE0": 8.74, "r²SCAN": 9.31, "PBEsol": 12.4}, "η_in_HSE06": 0.31}, {"nucleus": "¹⁷O", "count": 1, "place_Å": "-1.23 -1.18 -3.70", "from_the_nearest_atom_with_the_most_spin_Å": 2.87, "neighbours": "2 Ge at 1.74 to 1.75 Å", "spin_on_each_atom": {"HSE06": 0.015, "DD-PBE0": 0.013, "r²SCAN": 0.019, "PBEsol": 0.022}, "spin_in_its_sphere_in_HSE06": {"s": 0.001, "p": 0.011}, "isotropic_a_MHz": {"HSE06": -11.1, "DD-PBE0": -10.9, "r²SCAN": -13.9, "PBEsol": -10.7}, "core's_part_of_a_in_HSE06_MHz": 1.75, "axial_b_MHz": {"HSE06": -2.66, "DD-PBE0": -2.39, "r²SCAN": -3.44, "PBEsol": -3.63}, "principal_values_in_HSE06_MHz": [-16.4, -8.49, -8.44], "axis_of_b_in_HSE06": "-0.26 0.24 0.93", "quadrupole_coupling_eQVzz/h_MHz": {"HSE06": -7.57, "DD-PBE0": -7.62, "r²SCAN": -7.27, "PBEsol": -7.31}, "η_in_HSE06": 0.6}, {"nucleus": "⁷³Ge", "count": 1, "place_Å": "-5.19 -2.49 -3.23", "from_the_nearest_atom_with_the_most_spin_Å": 4.42, "neighbours": "4 O at 1.74 to 1.75 Å", "spin_on_each_atom": {"HSE06": 0.0, "DD-PBE0": 0.0, "r²SCAN": -0.001, "PBEsol": 0.0}, "isotropic_a_MHz": {"HSE06": 0.88, "DD-PBE0": 0.83, "r²SCAN": 1.22, "PBEsol": 1.39}, "axial_b_MHz": {"HSE06": -0.02, "DD-PBE0": -0.02, "r²SCAN": -0.02, "PBEsol": 0.0}, "principal_values_in_HSE06_MHz": [0.92, 0.88, 0.85], "quadrupole_coupling_eQVzz/h_MHz": {"HSE06": 6.82, "DD-PBE0": 7.12, "r²SCAN": 6.22, "PBEsol": 5.86}, "η_in_HSE06": 0.61}], "agreement_between_methods": {"about": "Each is against HSE06. The overlap is 1 − Σ|s − s′|/Σ(|s| + |s′|) over all atoms, and is 1 where their spins are the same. The counts and the mean are over the shells above that have a principal value of 5 MHz or more in HSE06, and the mean is of the changes' sizes, in the principal value whose axis lies nearest to that of HSE06's largest.", "DD-PBE0": {"overlap_of_the_atoms'_spins": 0.99, "shells_with_the_same_sign_of_a": "4 of 4", "same_strongest_shell": true, "mean_change_in_the_largest_principal_value_percent": 7}, "r²SCAN": {"overlap_of_the_atoms'_spins": 0.98, "shells_with_the_same_sign_of_a": "4 of 4", "same_strongest_shell": true, "mean_change_in_the_largest_principal_value_percent": 24}, "PBEsol": {"overlap_of_the_atoms'_spins": 0.86, "shells_with_the_same_sign_of_a": "4 of 4", "same_strongest_shell": true, "mean_change_in_the_largest_principal_value_percent": 74}}, "host_crystal": {"space_group": "P3_121", "primitive_cell_Å": ["4.9873 0.0000 0.0000", "-2.4936 4.3191 0.0000", "0.0000 0.0000 5.6746"], "supercell_matrix": [[0, 1, -2], [2, -1, 0], [-3, -2, 0]], "nearest_image_Å": 12.4}, "run_times": ["a rough start in PBEsol or PBEsol+U, an HSE06 relaxation, and the couplings in HSE06 and then in the three other methods, in VASP (124 atoms): 25,172 s on 16 vCPUs (AMD EPYC)."]}